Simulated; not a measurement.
{"formula": "MnNi6Al", "space_group": "P4/mmm", "property": "magnetic ground state among collinear orders", "method": {"name": "r²SCAN", "program": "dft", "known_error": "On metals of V to Ni other than oxides and halides in our tests, it told rightly whether a magnet has a net moment or is an antiferromagnet in 82 of 96, made strong magnets' net moments 14% too large on average, and gave moments to 13 of 22 that have no magnetic order. Its competing phases and elements may have used any of our builds. Put on one zero, their energies agreed within 0.13 meV per atom in nine of ten, but about one magnetic run in fifty ended in another state."}, "notes": ["The moments are spins alone, and a site's is that within a sphere whose radius is about 0.4 of its atom's shortest bond.", "A label such as Ni1 counts that element's sites, in the structure's order.", "Moments that are too large can reverse the polarisation's sign, as they do in iron.", "In our tests r²SCAN made most magnetic metals' net moments too large, a few by over half. A weak moment can be several times too large, and even a large one may not be real."], "caution": "Some of these results are doubtful; see the notes after them.", "values": {"magnetic_order": "ferromagnetic", "kind_of_order_is_decided_in_this_method": true, "net_moment_μB_per_formula_unit": 6.44, "magnetisation_T": 0.85, "site_moments_μB": {"Mn": 3.53, "Ni1": 0.67, "Ni2": 0.46, "Ni3": 0.55, "Al": -0.04}, "spin_polarisation_at_fermi_level_percent": -22, "list_of_orders": [{"order": "parallel spins", "energy_meV_per_magnetic_atom": 0}, {"order": "spins opposed in none of the Mn–Mn pairs at 3.54 Å and half at 7.05 Å", "energy_meV_per_magnetic_atom": 14.7}, {"order": "spins opposed in none of the Mn–Mn pairs at 3.54 Å and all at 7.05 Å", "energy_meV_per_magnetic_atom": 28}, {"order": "spins opposed in all of the Mn–Mn pairs at 3.54 Å and none at 7.05 Å", "energy_meV_per_magnetic_atom": 64}]}, "measured": ["Measured on AlMnNi6 (alloy, Pm-3m): saturation moment per atom 0.4662 μB (vibrating sample magnetometer down to 4.2 K).", "Measured on Mn0.5Al0.5Ni3 (alloy, Pm-3m): saturation moment per atom 0.465 μB (Spontaneous magnetisation extrapolated to 0 K)."], "structure": {"cell": {"a": 3.544, "c": 7.05}, "sites": [["Mn", "1a", 0, 0, 0], ["Ni", "1c", 0.5, 0.5, 0], ["Ni", "1d", 0.5, 0.5, 0.5], ["Ni", "4i", 0, 0.5, 0.2519], ["Al", "1b", 0, 0, 0.5]], "relaxed_in": "r²SCAN", "starting_structure": "a calculated one from the Materials Project"}, "ground_state": {"method": "r²SCAN", "program": "dft", "energy_above_hull_meV_per_atom": 8}, "notes_on_the_results": {"notes": ["By their coarse meshes of k-points, the list's energies can be several meV off.", "The polarisation is averaged over about 0.1 eV, and is negative since it favours the minority spin.", "This is the lowest state found from eight collinear starts. The list's distances and energies, per magnetic atom, are from rougher runs with fewer k-points, on the structure relaxed from parallel spins. With the two compared states relaxed and with the full k-points, the best other state of short period (spins opposed in none of the pairs at 3.54 Å and all at 7.05 Å) lies 26 meV per magnetic atom higher. An order that turns over less often, as with two layers up and two down, or unevenly, as with one spin in four, lies closer to parallel spins, at +14.7 meV per magnetic atom in the rougher runs, but isn't counted as the best other state. The list leaves out further states, from +65 up. The atoms that count as magnetic here are all of the Mn and 5/6 of the Ni."]}}